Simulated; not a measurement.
{"material": "amorphous SiO₂/largely crystalline HfO₂ with an oxide layer of 50% Ge and 50% V, at 3.6×10¹⁴ cations/cm²", "family": "thinner and thicker dipole layers between amorphous silica and largely crystalline hafnia", "design": {"dopant": "V", "codopant": "Ge", "share": 50, "cations": 4}, "added_cations_1e14_per_cm2": {"Ge": 1.81, "V": 1.81}, "method": "Learned potentials made this structure. NEP89 quenched the two films, and PET-MAD relaxed them, and then, with every mass set to 25 u, melted the middle of the stack at 5000 K, held it at 3200 K for 4.5 ps, cooled it to 1400 K in 9 ps and then to 100 K, and relaxed it. r²SCAN at 500 eV (PAW, Γ point, dipole correction) then relaxed it for up to 12 steps, towards 0.12 eV/Å. Atoms tagged 0 stayed where the potentials put them, and those tagged 2 moved as one body. The undoped stacks' and crystalline oxides' values were calculated beforehand in the DFT code, with the same PAW files. A threshold shift is the vacuum step of a blank, which is the same stack with a layer of HfO₂, less this stack's. The blank's layer has as many cations as this one. What HSE06 adds to the blank is taken from a blank with eight. No cell was tested for whether bonds still join the silica to the hafnia.", "check_against_measurements": "At this dose the method failed its check. With La, Al and Y, mean shifts from the blank were 0.165 V off, where predicting no shift gives 0.166, though the three came out in the measured order. From the stack with no layer, which wasn't the check's zero, they were 0.05 V off. The measured values were interpolated or scaled from other doses, and the other elements and quantities are unchecked at this one. No measured shift was compared for Ge. No measured shift was compared for V.", "limits": "There is no silicon channel, gate metal or fixed charge, and the layer was put at the interface by hand. The potentials have no explicit long-range electrostatics. PET-MAD's energies favour large dipoles more than r²SCAN's do, so it probably exaggerates differences between layers. The slab's free faces can set its gap. The melt's height is fixed by an assumed volume for each oxide, which the added thickness mostly repeats.", "note": "This is one small glass. Its step scatters from glass to glass by 0.6 to 1.2 V, depending on the layer, so only the mean of many is a prediction. A state's shares are as the DFT code divides it among the atoms, and another division would give other shares.", "zero_of_the_shifts": "The blank only adds HfO₂ to HfO₂, which should shift nothing, yet its vacuum step lies 0.21 ± 0.05 V from that of the stack with no layer, for an unknown cause. So the zero of these shifts is unsure by about that much, and those from the blank were mostly more negative than the measured ones. This layer's mean shift is negative from the blank and positive from the stack with no layer, so the calculation doesn't show which way it moves a threshold.", "threshold_shift_of_all_cells_V": {"mean": -0.14, "standard_error": 0.072, "cells": 121, "mean_from_the_stack_with_no_layer": 0.063}, "r2SCAN": {"vacuum_step_hafnia_less_silica_eV": -1.907, "slab_gap_eV": 2.817, "highest_filled_state_shares": {"O": 0.93, "Si": 0.0, "Hf": 0.06, "V": 0.0, "Ge": 0.0}, "lowest_empty_state_shares": {"O": 0.25, "Si": 0.0, "Hf": 0.04, "V": 0.71, "Ge": 0.0}, "threshold_shift_V": 0.309, "largest_force_left_eV_per_angstrom": 0.091, "dopants": {"Ge": {"effective_coordination_number": 3.98, "oxygen_bond_angstrom": 1.755, "share_of_its_oxygens_on_Si": 0.5, "share_of_its_oxygens_on_Hf": 0.38}, "V": {"effective_coordination_number": 4.01, "oxygen_bond_angstrom": 1.734, "share_of_its_oxygens_on_Si": 0.0, "share_of_its_oxygens_on_Hf": 0.78}}, "Si_O_Si_bridges": 44, "oxygens_on_one_Si": 8, "O_O_bonds": 0}, "structure_from_the_learned_potentials": {"cell_angstrom": [10.5, 10.5, 28.0], "elements": "O O Si O O Si O Si Si O O O Si O O O O O O O O O O Si O O O O O Si Si O Si Si O O O O Si O O O O Si Si O Si Si Si O O Si Si O Si O O O Si O O O Si O Si O O Si O O O Si O O Hf O O O Hf O Hf O O O O O O Hf O O Hf O O O O O Hf O Hf O Hf O Hf O Hf Hf O Hf Hf Hf O Hf O O Hf O O Hf O Hf O Hf O O O O O O O O Hf Hf O Hf O O O O Hf O Hf O O O O O O O O V V O O Ge O Ge O", "tags": "1011100100000111101111000110011001011110001000101000001011010010000110101212212112111221121111211222112222122221212121221122122111121112222112121111111111111", "positions_angstrom": [[6.952, 6.801, 13.2], [4.267, 9.809, 8.718], [2.16, 2.754, 10.5], [10.416, 3.167, 13.539], [0.701, 2.364, 11.136], [1.011, 0.326, 6.67], [6.202, 9.382, 6.797], [6.642, 10.493, 11.805], [4.406, 6.244, 7.139], [1.91, 1.123, 5.569], [3.037, 5.492, 7.53], [6.726, 3.792, 5.11], [10.164, 8.204, 6.558], [1.044, 6.725, 10.088], [7.367, 8.139, 15.445], [3.268, 9.985, 16.013], [8.62, 3.054, 11.56], [7.624, 4.59, 7.528], [2.742, 9.371, 10.607], [10.396, 7.092, 12.651], [3.034, 3.46, 11.708], [2.786, 1.372, 9.906], [8.337, 10.475, 7.788], [10.288, 6.881, 9.099], [7.386, 8.302, 8.836], [1.972, 3.847, 9.298], [6.113, 6.177, 16.701], [5.408, 3.419, 7.391], [9.9, 5.67, 8.093], [3.889, 9.166, 11.78], [5.777, 6.614, 12.084], [10.489, 1.35, 7.376], [3.357, 1.663, 6.096], [0.804, 6.225, 11.629], [8.288, 2.269, 6.456], [2.31, 5.968, 12.147], [4.6, 7.728, 11.945], [3.312, 4.792, 14.169], [7.662, 7.864, 10.328], [9.252, 4.658, 5.606], [2.946, 2.609, 7.377], [0.332, 9.541, 5.945], [5.083, 10.222, 11.528], [2.288, 4.052, 7.705], [7.985, 3.82, 6.138], [8.599, 2.178, 9.092], [7.669, 2.574, 10.335], [4.647, 9.438, 7.177], [2.842, 10.36, 9.287], [0.233, 6.815, 5.923], [1.908, 10.267, 7.895], [6.268, 4.406, 8.381], [8.918, 1.454, 7.694], [4.84, 5.424, 5.773], [3.401, 4.832, 12.534], [10.433, 8.205, 8.172], [2.832, 0.381, 18.707], [6.603, 3.711, 9.811], [7.622, 9.087, 7.451], [9.116, 7.172, 10.215], [4.16, 0.255, 6.324], [5.475, 5.844, 8.348], [10.173, 3.338, 11.931], [4.175, 7.852, 6.93], [10.364, 5.351, 6.561], [8.543, 8.26, 6.398], [1.026, 4.237, 6.704], [2.582, 5.687, 15.334], [4.938, 5.226, 12.184], [4.233, 2.712, 5.18], [6.944, 1.234, 10.819], [5.255, 3.833, 5.795], [6.618, 6.702, 10.7], [6.568, 0.696, 22.83], [6.152, 2.541, 18.627], [6.572, 4.196, 22.84], [1.317, 0.694, 22.831], [0.098, 0.508, 19.326], [2.613, 9.437, 22.462], [9.038, 5.459, 14.632], [3.444, 6.058, 18.663], [9.338, 2.444, 21.071], [5.482, 0.584, 19.218], [7.674, 7.833, 18.941], [9.234, 3.354, 16.14], [9.01, 7.696, 22.883], [6.616, 5.943, 20.878], [7.359, 1.462, 14.988], [5.358, 4.367, 19.306], [6.613, 9.446, 20.873], [9.745, 1.11, 17.605], [8.587, 6.002, 17.464], [6.9, 3.329, 14.779], [5.168, 7.11, 19.155], [6.618, 2.452, 20.876], [4.17, 2.378, 17.839], [1.456, 9.387, 18.754], [1.365, 5.94, 20.878], [2.615, 2.44, 22.464], [6.569, 7.697, 22.832], [7.097, 9.82, 18.812], [7.934, 1.344, 18.629], [7.865, 9.443, 22.457], [4.085, 9.439, 21.071], [10.451, 0.694, 21.357], [7.866, 2.442, 22.461], [4.717, 8.062, 15.01], [7.866, 5.943, 22.464], [2.614, 5.938, 22.466], [10.45, 7.693, 21.358], [3.758, 7.69, 22.889], [4.361, 0.369, 17.345], [3.763, 4.188, 22.89], [8.529, 9.706, 17.484], [5.199, 7.69, 21.361], [2.473, 4.38, 19.1], [4.088, 5.94, 21.078], [6.805, 5.956, 18.746], [1.317, 7.69, 22.834], [10.454, 4.193, 21.361], [9.902, 7.897, 15.61], [9.316, 7.843, 17.638], [9.01, 0.69, 22.882], [9.337, 9.444, 21.065], [9.257, 0.781, 15.542], [3.758, 0.685, 22.884], [1.368, 2.45, 20.877], [2.577, 7.793, 18.538], [0.414, 9.811, 17.056], [6.139, 1.225, 16.542], [8.811, 7.372, 13.82], [5.204, 4.192, 21.365], [3.398, 5.702, 16.719], [2.303, 2.478, 18.828], [5.682, 9.177, 17.395], [4.09, 2.443, 21.077], [1.364, 9.441, 20.875], [9.013, 4.191, 22.884], [5.199, 0.69, 21.359], [7.229, 3.964, 17.788], [7.628, 4.723, 15.992], [1.321, 4.193, 22.839], [1.173, 9.71, 14.519], [9.338, 5.943, 21.074], [9.18, 9.38, 13.771], [10.497, 7.901, 19.196], [2.24, 7.225, 14.875], [7.519, 9.143, 11.364], [10.499, 4.83, 11.478], [5.904, 7.875, 16.146], [10.159, 9.648, 15.144], [0.838, 2.352, 17.593], [6.886, 0.474, 13.347], [2.884, 8.848, 14.741], [3.227, 9.52, 13.192], [10.259, 4.155, 14.974], [1.145, 4.943, 15.607]]}, "structure_after_r2SCAN": {"cell_angstrom": [10.5, 10.5, 28.0], "elements": "O O Si O O Si O Si Si O O O Si O O O O O O O O O O Si O O O O O Si Si O Si Si O O O O Si O O O O Si Si O Si Si Si O O Si Si O Si O O O Si O O O Si O Si O O Si O O O Si O O Hf O O O Hf O Hf O O O O O O Hf O O Hf O O O O O Hf O Hf O Hf O Hf O Hf Hf O Hf Hf Hf O Hf O O Hf O O Hf O Hf O Hf O O O O O O O O Hf Hf O Hf O O O O Hf O Hf O O O O O O O O V V O O Ge O Ge O", "tags": "1011100100000111101111000110011001011110001000101000001011010010000110101212212112111221121111211222112222122221212121221122122111121112222112121111111111111", "positions_angstrom": [[6.78, 6.578, 13.113], [4.267, 9.809, 8.718], [2.079, 2.657, 10.427], [10.348, 2.849, 13.392], [0.599, 2.193, 10.958], [1.011, 0.326, 6.67], [6.202, 9.382, 6.797], [6.532, 10.388, 11.772], [4.406, 6.244, 7.139], [1.91, 1.123, 5.569], [3.037, 5.492, 7.53], [6.726, 3.792, 5.11], [10.164, 8.204, 6.558], [1.01, 6.64, 10.111], [7.203, 7.396, 15.536], [3.049, 9.472, 15.891], [8.506, 2.919, 11.537], [7.624, 4.59, 7.528], [2.668, 9.295, 10.533], [10.284, 6.816, 12.658], [2.909, 3.295, 11.681], [2.8, 1.322, 9.871], [8.337, 10.475, 7.788], [10.288, 6.881, 9.099], [7.386, 8.302, 8.836], [1.94, 3.814, 9.283], [5.684, 5.662, 16.68], [5.408, 3.419, 7.391], [9.9, 5.67, 8.093], [3.795, 8.981, 11.69], [5.68, 6.431, 11.932], [10.489, 1.35, 7.376], [3.357, 1.663, 6.096], [0.728, 6.037, 11.608], [8.288, 2.269, 6.456], [2.227, 5.815, 12.157], [4.56, 7.567, 11.642], [3.129, 4.473, 14.124], [7.617, 7.774, 10.301], [9.252, 4.658, 5.606], [2.946, 2.609, 7.377], [0.332, 9.541, 5.945], [4.945, 10.12, 11.646], [2.288, 4.052, 7.705], [7.985, 3.82, 6.138], [8.599, 2.178, 9.092], [7.57, 2.463, 10.294], [4.647, 9.438, 7.177], [2.829, 10.322, 9.266], [0.233, 6.815, 5.923], [1.908, 10.267, 7.895], [6.268, 4.406, 8.381], [8.918, 1.454, 7.694], [4.84, 5.424, 5.773], [3.287, 4.644, 12.509], [10.433, 8.205, 8.172], [2.533, -0.17, 18.575], [6.544, 3.64, 9.789], [7.622, 9.087, 7.451], [9.105, 7.157, 10.207], [4.16, 0.255, 6.324], [5.475, 5.844, 8.348], [10.088, 3.132, 11.806], [4.175, 7.852, 6.93], [10.364, 5.351, 6.561], [8.543, 8.26, 6.398], [1.026, 4.237, 6.704], [2.284, 5.241, 15.295], [4.808, 5.072, 12.129], [4.233, 2.712, 5.18], [6.828, 1.104, 10.729], [5.255, 3.833, 5.795], [6.646, 6.523, 10.623], [6.236, 0.133, 22.729], [5.852, 2.028, 18.455], [6.239, 3.633, 22.739], [0.984, 0.131, 22.73], [-0.17, -0.043, 19.248], [2.28, 8.874, 22.36], [8.758, 5.034, 14.515], [3.123, 5.488, 18.639], [9.006, 1.881, 20.97], [5.18, 0.054, 19.1], [7.333, 7.29, 18.811], [8.755, 2.818, 15.764], [8.677, 7.133, 22.782], [6.284, 5.38, 20.777], [7.185, 1.295, 14.992], [5.056, 3.827, 19.199], [6.28, 8.883, 20.772], [9.441, 0.563, 17.574], [8.27, 5.441, 17.385], [6.388, 3.045, 14.694], [4.846, 6.579, 19.09], [6.285, 1.889, 20.775], [3.833, 1.862, 17.735], [1.162, 8.823, 18.67], [1.032, 5.377, 20.777], [2.282, 1.877, 22.363], [6.236, 7.134, 22.73], [6.796, 9.285, 18.723], [7.638, 0.82, 18.565], [7.532, 8.88, 22.356], [3.752, 8.876, 20.97], [10.118, 0.131, 21.256], [7.533, 1.879, 22.36], [4.548, 7.523, 14.864], [7.533, 5.38, 22.362], [2.281, 5.375, 22.365], [10.118, 7.13, 21.256], [3.426, 7.127, 22.787], [4.08, -0.109, 17.238], [3.43, 3.625, 22.789], [8.25, 9.182, 17.414], [4.867, 7.127, 21.259], [2.19, 3.786, 19.083], [3.755, 5.377, 20.976], [6.476, 5.409, 18.657], [0.984, 7.127, 22.732], [10.121, 3.63, 21.26], [9.715, 7.458, 15.547], [8.98, 7.293, 17.512], [8.677, 0.127, 22.781], [9.004, 8.881, 20.964], [9.058, 0.324, 15.522], [3.425, 0.122, 22.783], [1.035, 1.887, 20.776], [2.263, 7.221, 18.515], [0.167, 9.333, 16.97], [5.896, 0.83, 16.475], [8.647, 6.985, 13.762], [4.872, 3.629, 21.264], [3.042, 5.167, 16.702], [1.957, 1.915, 18.743], [5.416, 8.701, 17.256], [3.757, 1.88, 20.976], [1.031, 8.878, 20.773], [8.68, 3.628, 22.783], [4.866, 0.127, 21.257], [6.87, 3.455, 17.563], [7.221, 4.406, 15.816], [0.988, 3.63, 22.738], [0.928, 9.31, 14.402], [9.005, 5.38, 20.973], [8.879, 8.974, 13.787], [10.157, 7.365, 19.074], [1.967, 6.803, 14.904], [7.369, 9.023, 11.342], [10.461, 4.63, 11.397], [5.627, 7.351, 16.082], [9.933, 9.236, 15.111], [0.429, 1.922, 17.563], [6.876, 0.372, 13.29], [2.572, 8.409, 14.611], [3.028, 9.05, 13.089], [9.949, 3.728, 14.828], [0.839, 4.476, 15.512]]}, "run_times": ["melt and quench of 2 cells with the learned potential PET-MAD, 64 runs (157 atoms): 1,964 to 4,456 s each on 4 vCPUs (AMD EPYC, Intel Xeon).", "r²SCAN relaxation, 128 runs (157 atoms): 90 to 927 s each on 16 vCPUs (AMD EPYC, Intel Xeon).", "HSE06 single point, 4 runs (157 atoms): 409 to 701 s each on 16 vCPUs (AMD EPYC)."]}